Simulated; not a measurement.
{"formula": "FeAlF5", "space_group": "Immm", "property": "surface energy and band edges", "of": {"face": "(0 1 0)", "termination": "F, with FeAlF3 at 1.29 Å beneath it as cut"}, "method": {"name": "r²SCAN+U (U = 2.5 eV on Fe) on a slab, with HSE06 for the band edges that are marked so", "program": "dft", "known_error": "Magnets with a gap are untested, and on ten faces of other crystals ionisation energies were on average 0.8 eV too low in r²SCAN and 0.4 eV off in HSE06, and up to 1.7 and 1.1 too low. No slab in those tests had a U."}, "notes": ["Those differ slightly, which adds to the error of any difference between the runs, and can by itself fail a check.", "The slab was started in the crystal's magnetic order, and no other was tried at the face.", "The band edges are the crystal's own, and leave out the face's states in the gap.", "The moments are sizes, for each element's outermost atoms, however deep those lie. Each is within a sphere whose radius is about 0.4 of its atom's shortest bond, so a change in that bond at the face changes the value by that alone.", "The cut breaks 7.5 Al–F (1.82 Å) bonds per nm², for the two new faces together.", "The slab is bare and stoichiometric. A learned potential (PET-OMat) chose its cut and starting positions, from which r²SCAN+U relaxed it, with its middle held. A reconstruction may have been missed.", "The remaining notes are on the crystal's structure and ground state.", "In our tests on five chlorides and bromides, the gap in r²SCAN with a U was up to 1.5 eV too narrow. We have tested no fluoride, whose gap may be several eV too narrow.", "r²SCAN+U can choose the wrong magnetic order, or give one to a crystal that really has none."], "caution": "Some of these results are doubtful; see the notes after them.", "values": {"surface_energy_J_per_m2": 0.69, "ionisation_energy_eV": 6.7, "electron_affinity_eV": 2.87, "ionisation_energy_hse06_eV": 6.99, "electron_affinity_hse06_eV": 2.35, "gap_at_face_eV": 3.16, "filled_surface_states_above_valence_top_eV": 0.51, "empty_surface_states_below_conduction_bottom_eV": 0.17, "tensile_surface_stress_averaged_over_directions_N_per_m": 0.9, "outer_atoms_move_out_from_slab_middle_A": {"F": -0.04}, "moment_within_spheres_of_topmost_atoms_μB": {"Fe": 3.38}, "their_moment_within_spheres_in_the_crystal_μB": {"Fe": 3.42}}, "structure": {"cell": {"a": 3.564, "b": 6.205, "c": 7.476}, "sites": [["Fe", "2a", 0, 0, 0], ["Al", "2c", 0.5, 0.5, 0], ["F", "2d", 0.5, 0, 0.5], ["F", "4h", 0, 0.2926, 0.5], ["F", "4i", 0, 0, 0.2605]], "relaxed_in": "r²SCAN+U (U = 2.5 eV on Fe)", "starting_structure": "a measured one from the Crystallography Open Database", "slab": {"atoms": 84, "thickness_A": 18.6, "surface_cell": {"a": 7.13, "b": 7.48, "gamma": 90.0}}}, "ground_state": {"method": "r²SCAN+U", "program": "dft", "energy_above_hull_meV_per_atom": 16, "magnetic_order": "antiferromagnetic"}, "notes_on_the_results": {"notes": ["In HSE06 the crystal and the slab may have their open shells in different states, so its band edges are less sure.", "The surface stress isn't converged with thickness: a thinner slab gives 1.3 N/m.", "In the slab's middle, the orbitals that have a U started from the crystal's own filling. Near its faces they went on from a thinner slab's, which had started from that too. The free atoms were slightly shaken. Some or all of the outer Fe ions ended in another filling than the crystal's. The outer ions' other fillings weren't searched, and one may lie lower."]}, "run_times": {"this_property": ["The learned potential PET-OMat, first guess at the structure, which DFT may not use (14 atoms): 7 s on 4 vCPUs (Intel Xeon).", "The learned potential PET-OMat, screening and relaxations of candidate slabs, 4 runs: from 75 s (at most 96 atoms, 1 face) to 8.8 min (at most 96 atoms, 12 faces) on 16 vCPUs, summing to 16 min.", "r²SCAN+U relaxation in a fixed cell, with its SCF unconverged, 3 runs (spin-polarised, cell with vacuum): from 8.8 min (42 atoms, 12 k-points) to 13 min (56 atoms, 9 k-points, 3 steps) on 16 vCPUs (AMD EPYC), summing to 33 min.", "r²SCAN+U relaxation in a fixed cell, 3 runs (spin-polarised, cell with vacuum): from 13 min (42 atoms, 12 k-points, 7 steps) to 50 min (56 atoms, 8 k-points, 10 steps) on 32 vCPUs (AMD EPYC), summing to 95 min.", "r²SCAN+U single point, 4 runs (spin-polarised): from 11 s (14 atoms, 72 k-points) to 1.7 min (56 atoms, 9 k-points, cell with vacuum) on 4 vCPUs, summing to 2.7 min.", "r²SCAN+U single point, 11 runs (spin-polarised): from 16 s (28 atoms, 48 k-points) to 8.1 min (70 atoms, 12 k-points, cell with vacuum) on 16 vCPUs (AMD EPYC), summing to 16 min.", "r²SCAN+U relaxation in a fixed cell (14 atoms, 72 k-points, spin-polarised, 6 steps): 4 s on one H100 GPU.", "r²SCAN+U relaxation in a fixed cell, 6 runs (spin-polarised): from 21 s (14 atoms, 72 k-points, 5 steps) to 18 min (84 atoms, 8 k-points, cell with vacuum, 11 steps) on 16 vCPUs (AMD EPYC), summing to 32 min.", "r²SCAN+U relaxation in a fixed cell (28 atoms, 32 k-points, spin-polarised, 8 steps): 2.6 min on 4 vCPUs (Intel Xeon 6975P-C).", "r²SCAN+U single point with band energies, 3 runs (spin-polarised, cell with vacuum): from 3.0 min (70 atoms, 12 k-points, bands at 29 k-points) to 3.3 min (84 atoms, 8 k-points, bands at 22 k-points) on 16 vCPUs (AMD EPYC), summing to 9.4 min.", "r²SCAN+U single point with band energies (14 atoms, 45 k-points, bands at 1 k-point, spin-polarised): 9 s on 4 vCPUs (AMD EPYC).", "HSE06 single point with band energies (14 atoms, 45 k-points, bands at 3 k-points, spin-polarised): 27 s on 16 vCPUs (AMD EPYC).", "HSE06 single point, 3 runs (spin-polarised, cell with vacuum): from 17 min (42 atoms, 6 k-points) to 94 min (56 atoms, 6 k-points) on 16 vCPUs (AMD EPYC), summing to 2.6 h.", "Together these used 122 vCPU-hours and 4 s of an H100.", "These runs were for 4 cuts of its faces together."]}}